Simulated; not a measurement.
{"formula": "BiScBr6", "space_group": "C2", "property": "spin–orbit splittings at the band edges", "method": {"name": "r²SCAN with spin–orbit coupling", "program": "dft", "known_error": "In our tests on 11 semiconductors with no atom heavier than tellurium, r²SCAN's split-off energies were typically 5% under the measured ones (in Carrier and Wei, arXiv:cond-mat/0403409), while its gaps are usually too narrow, and its spin splittings have had only one test against measurement (Sakano et al., arXiv:1205.3005)."}, "notes": ["The bands, and so the gap, were made self-consistent with spin–orbit coupling, with no atom moved.", "Coordinates of k are in the reciprocal axes of the conventional cell.", "The remaining notes are on the crystal's structure and ground state.", "Without spin–orbit coupling, the gap in r²SCAN+rVV10 of a compound of Pb, Bi or Po can be far wider than the real one, as it is in PbTe and Bi₂Te₃.", "With spin–orbit coupling a gap in r²SCAN+rVV10 is usually too narrow, so it needn't be nearer the real one than the gap without."], "structure": {"cell": {"a": 6.936, "b": 12.03, "c": 6.701, "beta": 110.01}, "sites": [["Bi", "2a", 0, 0, 0], ["Sc", "2a", 0, 0.3324, 0], ["Br", "4c", 0.2346, 0.1777, 0.2519], ["Br", "4c", 0.2309, 0.3322, 0.7559], ["Br", "4c", 0.2371, 0.4874, 0.2486]], "relaxed_in": "r²SCAN+rVV10", "starting_structure": "a guess, made by putting other elements into another crystal's structure, and relaxing or resizing it with learned potentials"}, "values": {"r²SCAN_gap_without_the_coupling_eV": 3.35, "r²SCAN_gap_with_the_coupling_eV": 2.66, "valence_top_at": "near k = (0.18, 0.37, 0.17)", "conduction_bottom_at": "near k = (0.25, 1, −0.17)", "valence_spin_splitting_meV": 82, "conduction_spin_splitting_meV": 140}, "ground_state": {"method": "r²SCAN+rVV10", "program": "dft", "energy_above_hull_meV_per_atom": 3, "magnetic_order": "none"}, "notes_on_the_results": {"notes": ["Without the coupling, neither edge is a threefold level that lies clear of the other bands, so no split-off energy is given.", "Spins at the valence edge: the band's two branches lie 82 meV apart. The edge is a valley away from the k-points at which time reversal makes them meet, so it has no linear coefficient. Of such points the band comes nearest to the edge at the zone-boundary point k = (0, 1, 0), 190 meV lower, near which its branches part by 2αk, with α of 0.65 eV Å roughly along [3 0 1], 0.18 along [0 1 0], and 0.12 at right angles to both.", "Spins at the conduction edge: the band's two branches lie 139 meV apart, with their spins roughly along [1 0 3]. The edge is a valley away from the k-points at which time reversal makes them meet, so it has no linear coefficient. Of such points the band comes nearest to the edge at the zone-boundary point k = (0, 1, 0), 59 meV higher, near which its branches part by 2αk, with α of 0.45 eV Å roughly along [3 0 −1], 0.16 along [0 1 0], and next to nothing at right angles to both."]}, "run_times": {"this_property": ["r²SCAN single point, 2 runs (8 atoms): 14 s (36 k-points) and 37 s (135 k-points) on 4 vCPUs (Intel Xeon).", "r²SCAN single point with band energies, 3 runs (8 atoms, 36 k-points): from 15 s (bands at 38 k-points) to 42 s (bands at 70 k-points) on 4 vCPUs, summing to 81 s.", "r²SCAN+SOC single point with band energies (8 atoms, 36 k-points, with a search for the band edges over many further k-points): 50 s on 16 vCPUs (Intel Xeon).", "Together these used 22 vCPU-minutes."]}}